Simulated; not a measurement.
{"formula": "Ti3PdIn4", "space_group": "P4/mmm", "property": "relaxed structure and formation energy", "method": {"name": "r²SCAN", "program": "dft", "known_error": "On alloys and other crystals with few anions or none in our tests, it missed measured formation enthalpies by 0.05 eV per atom and volumes by 1.5% on average. Its competing phases and elements may have used any of our builds. Put on one zero, their energies agreed within 0.13 meV per atom in nine of ten, but about one magnetic run in fifty ended in another state."}, "notes": ["A learned potential took the relaxation's first steps, and DFT finished it. No distortion of lower symmetry was looked for, except any that an order of spins or orbitals brings, so the crystal may be unstable against one.", "The hull is built from a list of measured and predicted phases of these elements, in the same method. Most of those were relaxed by a learned potential and then loosely by DFT, which in a few left the potential's cell as it was.", "In our tests the cohesive energies of 22 transition metals missed by 0.4 eV per atom on average, and a compound carries its elements' errors in proportion.", "The states at the Fermi level are averaged over about 0.1 eV.", "A label such as Ti1 counts that element's sites, in the structure's order.", "The formation energy is relative to ω-Ti (lower in r²SCAN than its usual form), fcc Pd (ferromagnetic in r²SCAN, unlike the real metal; the moments lower that metal by about 10 meV per Pd atom) and tetragonal In.", "Our list of phases has no other structure of this formula, so none was compared.", "r²SCAN can give a metal moments that are too large, or that the real one lacks, and can choose the wrong order."], "values": {"formation_energy_eV_per_atom": -0.328, "energy_above_hull_meV_per_atom": 27, "cohesive_energy_eV_per_atom": 3.8, "band_gap_eV": 0.0, "states_at_fermi_level_per_eV_per_atom": 0.55, "unenhanced_sommerfeld_coefficient_mJ_per_K2_per_mol_of_atoms": 1.3, "density_g_per_cm3": 7.85, "volume_Å3_per_atom": 18.76, "magnetic_order": "antiferromagnetic", "kind_of_order_is_decided_in_this_method": true, "net_moment_μB_per_formula_unit": 0.0, "dimensions_of_bonding": 3, "is_polar": false, "nearest_neighbours_Å": {"Pd–In": 2.83, "Ti–In": 2.97}, "neighbours": {"Ti1": "8 In at 3.01 Å and 4 Ti at 3.04 Å [cuboctahedron]", "Ti2": "8 In (4 at 2.97 and 4 at 3.02 Å) and 4 Ti at 3.04 Å [cuboctahedron]", "Pd": "8 In at 2.83 Å and 4 Pd at 3.04 Å [cuboctahedron]", "In1": "8 Ti (4 at 3.01 and 4 at 3.02 Å) and 4 In at 3.04 Å [cuboctahedron]", "In2": "4 Pd at 2.83 Å, 4 Ti at 2.97 Å and 4 In at 3.04 Å [cuboctahedron]"}, "shortest_distances_of_other_pairs_Å": {"Ti–Pd": 3.89}, "lowest_mixture_of_other_formulas": [{"formula": "TiIn", "space_group": "P4/mmm", "share_of_atoms": 0.625, "formation_energy_eV_per_atom": -0.263, "structure_is_from": "the Materials Project"}, {"formula": "Pd2In3", "space_group": "P-3m1", "share_of_atoms": 0.208, "formation_energy_eV_per_atom": -0.556, "structure_is_from": "the Materials Project"}, {"formula": "Ti3Pd2In3", "space_group": "P-62m", "share_of_atoms": 0.167, "formation_energy_eV_per_atom": -0.451, "structure_is_from": "OQMD"}], "energy_above_that_mixture_meV_per_atom": 27}, "structure": {"cell": {"a": 3.04, "c": 16.239}, "sites": [["Ti", "1a", 0, 0, 0], ["Ti", "2g", 0, 0, 0.2605], ["Pd", "1b", 0, 0, 0.5], ["In", "2h", 0.5, 0.5, 0.1299], ["In", "2h", 0.5, 0.5, 0.387]], "relaxed_in": "r²SCAN", "before_relaxation": {"source": "a calculated one from the Alexandria database", "space_group": "P4/mmm", "cell": {"a": 3.056, "c": 16.195}, "sites": [["Ti", "1a", 0, 0, 0], ["Ti", "2g", 0, 0, 0.2584], ["Pd", "1b", 0, 0, 0.5], ["In", "2h", 0.5, 0.5, 0.1288], ["In", "2h", 0.5, 0.5, 0.3849]]}}, "run_times": {"relaxation_and_ground_state": ["The learned potential PET-MAD, first guess at the structure, which DFT may not use (8 atoms): 13 s on 4 vCPUs (Intel Xeon).", "r²SCAN single point (8 atoms, 64 k-points, spin-polarised): 1.7 min on 4 vCPUs (AMD EPYC).", "r²SCAN relaxation, 5 runs (spin-polarised): from 14 s (8 atoms, 288 k-points, 5 steps) to 27 s (8 atoms, 576 k-points, 4 steps) on 16 vCPUs (AMD EPYC), summing to 98 s.", "r²SCAN single point, 13 runs: from 10 s (8 atoms, 256 k-points, light settings) to 1.9 min (16 atoms, 128 k-points, spin-polarised, light settings) on 4 vCPUs (AMD EPYC), summing to 7.6 min.", "r²SCAN single point, 5 runs (16 atoms, spin-polarised): from 16 s to 25 s (both of those: 128 k-points, light settings) on 16 vCPUs (AMD EPYC), summing to 1.7 min.", "r²SCAN single point with band energies (16 atoms, 288 k-points, bands at 91 k-points, spin-polarised): 34 s on 16 vCPUs (AMD EPYC).", "Together these used 1.7 vCPU-hours."]}}